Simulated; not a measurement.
{"formula": "Rb2NpPuO6", "space_group": "Fm-3m", "property": "magnetic ground state among collinear orders", "method": {"name": "r²SCAN", "program": "dft", "known_error": "On compounds of Ce, Yb and the actinides in our tests, it told rightly whether a magnet has a net moment or is an antiferromagnet in 29 of 41, and gave moments to 30 of 43 that have no magnetic order."}, "notes": ["The moments are spins alone, and a site's is that within a sphere whose radius is about 0.4 of its atom's shortest bond.", "The values with spin–orbit coupling rest on a further run, with no atom moved and the spins started along c. All the others leave it out. A small change in an actinide's spin doesn't show that the coupling matters little.", "A partly filled 5f shell has several states in r²SCAN, and a calculation can end in one that is up to 0.1 eV per atom above the lowest, with another gap and another ranking of the magnetic orders.", "The moments on neptunium and plutonium are the spins alone, without the orbital moment, which opposes the spin and is usually as large or larger. The real moments on neptunium and plutonium, and their order, may be quite different, or they may vanish.", "r²SCAN puts the filled 5f levels of neptunium and plutonium too high and the empty ones too low, so the real gap may be much wider than r²SCAN's, as it was by 1.5 to 2 eV in our tests of three dioxides.", "With spin–orbit coupling a gap in r²SCAN is usually too narrow, so it needn't be nearer the real one than the gap without."], "caution": "Some of these results are doubtful; see the notes after them.", "structure": {"cell": {"a": 8.629}, "sites": [["Rb", "8c", 0.25, 0.25, 0.25], ["Np", "4a", 0, 0, 0], ["Pu", "4b", 0.5, 0.5, 0.5], ["O", "24e", 0.2411, 0, 0]], "relaxed_in": "r²SCAN", "starting_structure": "a calculated one from the Alexandria database"}, "values": {"magnetic_order": "antiferromagnetic", "kind_of_order_is_decided_in_this_method": true, "net_moment_μB_per_formula_unit": 0.0, "site_moments_μB": {"Np": [1.07, -1.07], "Pu": [3.51, -3.51], "O": [0.06, -0.06, 0.03, -0.03]}, "with_spin_orbit": {"sizes_of_spin_moments_μB": {"Np": 1.01, "Pu": 3.31}}, "without_it_on_the_same_k_points": {"sizes_of_spin_moments_μB": {"Np": 1.07, "Pu": 3.51}}}, "ground_state": {"method": "r²SCAN", "program": "dft", "energy_above_hull_meV_per_atom": 58}, "notes_on_the_results": {"notes": ["By their coarse meshes of k-points, the list's energies can be several meV off.", "Spins are opposed in 1/3 of the Np–Pu pairs at 4.31 Å and in 2/3 of the Np–Np pairs at 6.10 Å. The spins form alternating (100) layers, 4.3 Å apart. The pairs that O bridges at over 140° are Np–O–Pu at 4.31 Å (180°), 1/3 opposed.", "This is the lowest state found from 21 collinear starts. The list's distances and energies, per Np or Pu atom, are from rougher runs with fewer k-points, on one structure close to the final one. With the two compared states relaxed and with the full k-points, this state lies 2.8 meV per Np or Pu atom below the state whose large Pu spins are parallel.", "The starting structure's symmetry leaves electrons in a partly filled degenerate level, so strains that split it were tried too, and led to this state. Parallel spins weren't found with the same distortion, so the small difference between the two may hold more than a coupling of the spins.", "Spin–orbit coupling, which the search of orders leaves out, splits an f shell's levels by itself, so the real crystal may gain nothing by distorting.", "A distortion to a lower symmetry strains the crystal by up to 0.4% and shifts atoms by up to 0.02 Å, which is averaged out in the structure that is given."]}}